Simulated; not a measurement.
{"formula": "Ni4Sn", "space_group": "Imma", "property": "electric field gradients and quadrupole couplings", "method": {"name": "r²SCAN", "program": "our DFT code", "known_error": "In our tests on 74 crystals, none a known magnet or with a U, 83 quadrupole couplings lay typically 10% from the measured ones, but small ones can be far off, and in four salts with nearly degenerate d orbitals Fe's Mössbauer splittings were mostly 1.6 to 3 times too large."}, "notes": ["The gradients are for atoms at rest. Vzz is the tensor's principal value of largest size. A coupling is the size of eQVzz/h, for the isotope's tabulated quadrupole moment Q (Stone, IAEA, INDC(NDS)-0833, 2021). A site's number counts its element's sites in the structure's order.", "Spin–orbit coupling is left out, which can move the gradients at and beside Sn. In our tests it moved some heavy elements' by next to nothing, and Bi's in Bi₂Se₃ by over half.", "The gradients are those of the magnetic state, whose order, uneven filling of the orbitals or slight distortion can give a site a gradient or an asymmetry that the structure's symmetry forbids. Where it makes a site's atoms differ, the largest is given. An NQR line leaves out the hyperfine field of that order, which would split it."], "caution": "Some of these results are doubtful; see the notes after them.", "values": {"sites": {"Ni1": {"Vzz_1e21_V_per_m2": -1.8, "asymmetry": 0.65, "Vzz_axis": "at 55° to its shortest bond (to Ni)", "isotope": "61Ni", "quadrupole_coupling_size_MHz": 7.05, "highest_NQR_line_MHz": 3.77}, "Ni2": {"Vzz_1e21_V_per_m2": -1.11, "asymmetry": 0.43, "Vzz_axis": "along a", "isotope": "61Ni", "quadrupole_coupling_size_MHz": 4.36, "highest_NQR_line_MHz": 2.24}, "Ni3": {"Vzz_1e21_V_per_m2": -0.79, "asymmetry": 0.45, "Vzz_axis": "at 79° to its shortest bond (to Ni)", "isotope": "61Ni", "quadrupole_coupling_size_MHz": 3.09, "highest_NQR_line_MHz": 1.6}, "Sn": {"Vzz_1e21_V_per_m2": 4.71, "asymmetry": 0.91}}}, "structure": {"cell": {"a": 3.919, "b": 5.137, "c": 12.207}, "sites": [["Ni", "4a", 0, 0, 0], ["Ni", "4e", 0, 0.25, 0.3909], ["Ni", "8h", 0, 0.0206, 0.1976], ["Sn", "4e", 0, 0.25, 0.6079]], "relaxed_in": "r²SCAN", "starting_structure": "a calculated one from the Alexandria database"}, "ground_state": {"method": "r²SCAN", "program": "our DFT code", "energy_above_hull_meV_per_atom": 73, "magnetic_order": "ferromagnetic"}, "notes_on_the_results": {"notes": ["By Löwdin's projections, Ni1's d orbitals hold 8.90 electrons, and dxy + dx²−y² − (dxz + dyz)/2 − dz² is +0.02, with z along the axis of Vzz; Ni2's d orbitals hold 8.91 electrons, and dxy + dx²−y² − (dxz + dyz)/2 − dz² is +0.03, with z along the axis of Vzz; Ni3's d orbitals hold 8.88 electrons, and dxy + dx²−y² − (dxz + dyz)/2 − dz² is −0.08, with z along the axis of Vzz. These counts move charge from anions to cations, so they compare only between sites with like neighbours, and to about 0.03 electron. A positive imbalance makes Vzz more positive, but uneven p orbitals, which aren't counted, often outweigh it.", "The gradient at Ni1, Ni2 and Ni3 is less sure than the known error says. In our repeats of gradients over 0.3 × 10²¹ V/m² that passed our other checks, our DFT code's and VASP's sizes differed by over a quarter at 17 of 48 sites of Ni and 12 of 44 of Ir, against 4% of all others.", "At Sn, a coarser mesh of k-points may change the gradient by up to a quarter, or by 0.04 × 10²¹ V/m² where it is small.", "Where the asymmetry is near 1, Vzz's sign and axis say little.", "The remaining notes are on the crystal's structure and ground state.", "DFT often gives a metal weak moments that the real one lacks, so this one's may not be real."]}, "run_times": {"this_property": ["Our DFT code, r²SCAN single point with electric field gradients, 2 runs (10 atoms, spin-polarised): 70 s (1,536 k-points) and 1.8 min (3,087 k-points) on 16 vCPUs (AMD EPYC).", "Our DFT code, r²SCAN single point (10 atoms, 800 k-points, spin-polarised): 82 s on 16 vCPUs (Intel Xeon).", "Together these used 70 vCPU-minutes."]}}